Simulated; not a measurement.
{"subject": "Segregation of S in place of Ti to the (011) twin boundary of TiSi2 (C54)", "series": ["Guests in place of Ti at the (011) twin boundary of TiSi2 (C54), in which the guest changes", "S in place of Ti at the grain boundaries of TiSi2 (C54), in which the boundary changes"], "method": "Plane-wave PAW r²SCAN, at a cutoff of 360 eV, with no spin–orbit coupling, zero-point energy or entropy. The periodic cell has 192 sites and one guest for every 1.13 nm² of the boundary, 11.2 Å from its images. Its size is fixed, and its second boundary, whose atoms are held, is 12.0 Å away. The learned potential PET-MAD proposed forms at the boundary from 24 starts. r²SCAN relaxed 2 of those forms, mostly the likeliest to be lowest. The perfect crystal, in a cell of 96 sites, was searched likewise. Throughout, the perfect crystal included, the guest replaces one Ti atom. It may prefer another sort of site, which isn't compared here. A guest beside a vacancy wasn't tried, and a large one may lie lower there. Relaxations ran to 0.015 eV/Å, looser than the program's default, on 4 k-points with a Gaussian smearing of 0.25 eV. Each energy is a single point on 22 k-points, at a smearing of 0.15 eV, with a search for lower electronic states, extrapolated to no smearing. In those the program solves a few k-points and interpolates to the rest, which isn't its default, and the search's trials take a coarser mesh. The other cells' meshes are about as dense. The other methods are such single points on r²SCAN's lowest structures, scaled to their own volume of TiSi2: PBEsol (330 eV, lengths × 0.996) and RPBE (330 eV, lengths × 1.0114). Neighbours are an element's atoms up to 1.25 times as far as its nearest. A segregation energy is a form's energy less that of the guest's lowest form in the perfect crystal, so a negative one means that the boundary binds it. Whether the guest would dissolve or precipitate isn't tested.", "known_errors": "In our tests on 6 cases in conducting compounds, twice the area moved the lowest segregation energy by 0.03 eV on average (3% of the mean size, and at most 0.05 eV), and the change in the work of separation by 0.02 eV on average (2% of the mean size, and at most 0.03 eV). Harder searches on other potentials found a form over 0.05 eV lower, in the bulk or at the boundary, in 1 of 20 random cases, and on the faces in 1 of 20. The wider cells were of NiAl, RuAl and TiN, the searches were in those, ZrN and TaN, and neither had a silicide or an antisite.", "lab_check": "Too few measurements could be compared to pass or fail our segregation energies in conducting compounds. Against the only one, a loosely measured free energy in NiAl, r²SCAN bound the guest too strongly, by 438% of the measured size.", "clean_boundary": {"method": "r²SCAN", "crystal": "C54", "disorientation_deg": 88.03, "energy_J_m2": 0.273, "excess_volume_A": 0.12, "work_of_separation_J_m2": 3.71, "roomiest_hole_radius_A": 2.19, "roomiest_hole_radius_in_the_bulk_A": 1.74, "repeat_in_coincidence_cells": 1, "found_by": "A search of 1,394 trials on interatomic potentials, ranked by the learned PET-MAD, varied the grains' slide, the boundary's number of atoms and its repeat, at the crystal's composition. r²SCAN relaxed the lowest candidates, and this is the lowest of those that ended soundly, or the simplest that ties with it."}, "in_the_perfect_crystal": [{"form": "in place of Ti", "r²SCAN": {"site_without_the_guest": {"neighbours": "10 Si at a mean 2.67 Å and 4 Ti at a mean 3.19 Å", "Voronoi_volume_A3": 14.0}, "guest_off_that_site_A": 0.99, "guest_to_neighbours_A": {"Si": [2.15, 2.15], "Ti": [2.62, 2.62]}, "guest_Voronoi_volume_A3": 15.4, "largest_move_of_the_host_A": 0.37, "guest_Bader_charge_e": -1.48}}], "at_the_boundary": [{"form": "in place of Ti, 0.6 Å from the plane (the roomiest site)", "such_places_per_nm2": 7.07, "r²SCAN": {"site_without_the_guest": {"neighbours": "10 Si at a mean 2.71 Å and 4 Ti at a mean 3.23 Å", "Voronoi_volume_A3": 15.1}, "guest_off_that_site_A": 0.98, "guest_to_neighbours_A": {"Si": [2.26, 2.37, 2.81], "Ti": [2.67, 2.68]}, "guest_Voronoi_volume_A3": 16.3, "largest_move_of_the_host_A": 0.4, "guest_Bader_charge_e": -1.18, "segregation_energy_eV": -0.67}}, {"form": "in place of Ti, 3.7 Å from the plane (the tightest site)", "such_places_per_nm2": 14.13, "r²SCAN": {"site_without_the_guest": {"neighbours": "10 Si at a mean 2.66 Å and 4 Ti at a mean 3.21 Å", "Voronoi_volume_A3": 13.9}, "guest_off_that_site_A": 0.97, "guest_to_neighbours_A": {"Si": [2.15, 2.16], "Ti": [2.57, 2.68]}, "guest_Voronoi_volume_A3": 15.2, "largest_move_of_the_host_A": 0.38, "guest_Bader_charge_e": -1.48, "segregation_energy_eV": -0.18}}], "lowest_form": {"segregation_energy_eV": {"r²SCAN": -0.67, "PBEsol": -0.76, "RPBE": -0.65}, "agreement": "The methods agree on the sign. In r²SCAN, PBEsol and RPBE the boundary binds the guest. They span 0.11 eV, or 14% of the largest."}, "cohesion": {"method": "The cell is parted at the weakest cut that was found for the clean boundary (others may be as weak) by 13 Å of vacuum, with a dipole correction, and relaxed. The change in the work of separation is the guest's energy on the faces less that in its lowest form at the boundary (Rice and Wang's measure), so a positive one strengthens it and a negative one embrittles it. This is ideal brittle parting, with no plasticity, and it matters only as far as the guest gathers there. r²SCAN relaxed 3 of the potential's forms on the faces.", "lab_check": "Too few measurements could be compared to pass or fail our changes to cohesion in conducting compounds. r²SCAN had the right sign for 0 of 2 guests that mechanical tests find to strengthen NiAl's boundaries, or for 2 of 2 with the guest left where the cut finds it. No other compound was checked.", "doubts": ["Some of these results are doubtful; see the notes after them."], "with_the_guest_in_its_lowest_form_on_or_just_under_either_face": {"form": "0.8 Å beyond the outermost plane of a face, with one Ti site left empty 3.1 Å away", "r²SCAN": {"site_without_the_guest": {"neighbours": "6 Si at a mean 2.64 Å and 3 Ti at a mean 3.21 Å"}, "guest_off_that_site_A": 3.1, "guest_to_neighbours_A": {"Si": [2.12], "Ti": [2.35]}, "largest_move_of_the_host_A": 0.3, "guest_Bader_charge_e": -1.17, "change_in_work_function_eV": 0.22, "segregation_energy_eV": -4.18}, "change_in_work_of_separation_eV_per_guest": {"r²SCAN": -3.51, "PBEsol": -2.99, "RPBE": -3.33}, "at_this_coverage": {"r²SCAN": {"J_m2": -0.5, "percent_of_the_clean_work": -13.4}}, "agreement": "The methods agree on the sign. In r²SCAN, PBEsol and RPBE it lowers the work of separation of the boundary. They span 0.52 eV, or 15% of the largest."}, "with_the_guest_left_where_that_cut_finds_it": "the same form", "notes_on_the_results": {"doubts": ["Relaxed again without the guest, the host of the lowest form on the faces ends in another form, 0.18 eV below the clean parted cell in r²SCAN. The guest's energies there count from that host. If it takes that form only once the guest has gone, they're too high by as much."]}}, "structure": {"about": "The lowest form at the boundary, relaxed in r²SCAN, in Å, from the guest outwards. The boundary is normal to z.", "cell": [[9.558, 5.923, 0.0], [-9.558, 5.923, 0.0], [0.0, 0.0, 23.911]], "atoms": "S 0.00 0.00 0.00; Si 0.33 -1.43 1.72; Si -2.25 -0.31 0.65; Ti -0.80 0.83 2.40; Ti 1.48 -2.17 -0.54; Si 1.53 1.86 1.44; Si -2.20 -0.22 -1.79; Si 2.88 -0.27 0.57; Si -0.69 2.85 0.59; Si 0.37 -1.22 -2.72; Si 2.73 -0.21 -1.76; Si -0.71 2.72 -1.73; Si -0.91 -3.24 0.59; Si 1.48 1.78 -2.54; Si -0.85 -3.18 -1.71; Si 1.55 -0.02 3.40; Ti -0.85 0.86 -3.64; Ti -2.06 -2.13 2.50; Si -3.20 1.82 1.42; Ti -3.22 -2.28 -0.58; Ti 1.58 3.74 -0.56; Ti 2.71 -2.10 2.47; Si 0.37 2.91 3.41; Si -3.24 1.83 -2.58; Ti -4.44 0.75 -0.57; Ti -2.05 -2.09 -3.59; Si 1.54 -4.14 1.42; Si -0.83 -1.08 4.48; Si -3.24 -0.07 3.41; Ti 3.93 0.88 2.45; Si 0.36 -3.13 3.53; Si 3.91 2.74 0.58; Si 1.56 -0.04 -4.56; Si -4.48 -1.21 1.44; Ti -3.18 3.66 -0.57; Ti -2.03 3.83 2.46; Ti 2.73 -2.10 -3.62; Si 0.38 4.80 1.47; Si 3.93 -3.16 0.58; Si 3.91 2.74 -1.72; Si 1.55 -4.12 -2.55; Ti 5.10 0.73 -0.58; Si -2.02 1.87 4.44; Ti 0.32 -5.21 -0.57; Si -4.46 -1.18 -2.57; Si 3.93 -3.15 -1.73; Ti 2.74 3.86 2.49; Si 0.37 2.91 -4.55; Ti 3.95 0.88 -3.61; Si 0.34 4.76 -2.59; Si 5.14 -1.17 1.43; Si 0.36 -3.02 -4.56; Ti 0.36 0.97 5.41; Si 2.74 1.90 4.46; Si -3.25 -0.06 -4.54; Ti -2.04 3.83 -3.59; Ti -0.85 -5.07 2.48; Si -0.84 -1.08 -5.61; Si 5.12 -1.17 -2.56; Ti 2.72 3.83 -3.61; Ti 1.55 -1.99 5.43; Si 3.94 -1.08 4.47; Ti -5.61 0.88 2.46; Ti -0.84 -5.05 -3.60; Si -2.05 1.89 -5.61; Si -4.41 2.90 3.42; Si -4.43 -3.02 3.43; Si -2.05 -4.05 4.49; Si 2.74 1.90 -5.60; Ti -3.23 -1.99 5.42; Si 2.75 -4.03 4.47; Ti 0.35 0.97 -6.54; Si -0.84 4.84 4.47; Si -2.04 0.05 6.37; Si 6.31 1.76 1.44; Ti -5.62 0.88 -3.60; Si -6.82 -0.19 0.58; Ti 1.55 3.94 5.43; Si 2.74 0.06 6.37; Si 3.94 -1.07 -5.61; Si -4.42 2.90 -4.56; Si -4.43 -3.01 -4.55; Ti 1.55 -2.00 -6.56; Si -6.83 -0.20 -1.73; Ti -4.41 0.97 5.42; Si 6.33 1.77 -2.59; Si -0.84 -2.92 6.38; Si -0.84 3.01 6.37; Si 6.31 -0.07 3.42; Si -2.04 -4.03 -5.60; Si -5.61 -1.07 4.48; Ti 0.35 -4.97 5.44; Ti -3.23 3.92 5.40; Si 2.73 -4.04 -5.60; Si -0.84 4.85 -5.59; Si 0.36 -0.96 7.42; Ti 5.12 0.96 5.42; Si 7.53 -0.23 0.58; Ti -3.23 -1.99 -6.55; Si 7.52 -0.22 -1.72; Si -2.04 0.05 -7.51; Si 6.32 -0.07 -4.55; Ti 1.54 3.94 -6.55; Si 1.54 2.00 7.41; Ti -4.43 0.97 -6.55; Si 2.74 0.05 -7.50; Si -5.63 -1.07 -5.60; Si 3.95 -2.91 6.38; Si 3.94 3.01 6.38; Si -0.84 -2.92 -7.51; Si -0.84 3.01 -7.50; Ti 0.35 -4.95 -6.55; Si -3.24 2.00 7.41; Ti 5.13 0.97 -6.55; Ti -0.83 1.07 8.36; Si 1.55 -3.92 7.42; Si 0.36 -0.96 -8.55; Si -4.41 -0.96 7.41; Si -8.01 -0.05 3.45; Ti -2.05 -1.90 8.37; Si 1.54 2.00 -8.55; Si 0.36 4.95 7.42; Si 3.94 -2.91 -7.51; Si 3.94 3.01 -7.51; Ti 2.73 -1.90 8.36; Si 5.14 -0.97 7.41; Si -8.02 -0.06 -4.56; Ti 3.95 1.06 8.36; Ti 6.32 -1.99 -6.55; Si -6.81 0.05 6.38; Si -3.24 2.00 -8.55; Ti -2.05 4.02 8.37; Si 1.56 0.14 9.40; Si 1.54 -3.93 -8.55; Ti -0.83 1.07 -9.50; Si -4.42 -0.96 -8.55; Ti 2.73 4.03 8.37; Ti -0.83 -4.86 8.36; Si 0.35 -2.82 9.40; Si 7.51 0.03 6.38; Si 0.36 4.96 -8.55; Ti -2.05 -1.90 -9.50; Si 0.35 3.10 9.40; Si -3.22 0.14 9.40; Si 6.32 2.00 7.41; Si 5.14 -0.96 -8.55; Ti 2.73 -1.90 -9.50; Ti -5.60 1.07 8.36; Si -6.82 0.05 -7.51; Si -0.83 -0.82 10.23; Ti 3.95 1.07 -9.49; Ti -2.05 4.03 -9.50; Si 7.52 0.05 -7.50; Si 1.56 0.14 -10.53; Si -2.05 2.14 10.23; Ti 2.73 4.03 -9.50; Ti -0.83 -4.86 -9.50; Si -4.43 -2.82 9.40; Si 2.73 2.14 10.23; Si 6.32 2.00 -8.54; Si -4.43 3.10 9.40; Si 0.35 -2.82 -10.53; Si 0.35 3.10 -10.53; Si 3.95 -0.82 10.23; Si -3.22 0.14 -10.53; Ti -5.61 1.07 -9.50; Si -2.05 -3.78 10.23; Si 2.73 -3.78 10.23; Si 6.33 0.14 9.40; Si -0.83 -0.82 -11.37; Ti 0.31 1.20 11.39; Si -0.83 5.10 10.23; Ti 1.59 -1.76 11.39; Si -5.61 -0.82 10.23; Si -2.05 2.14 -11.37; Si -4.43 -2.82 -10.53; Si -4.43 3.10 -10.53; Si 2.73 2.14 -11.37; Ti -3.19 -1.76 11.39; Si 3.95 -0.82 -11.37; Si -2.05 -3.78 -11.37; Ti 1.59 4.16 11.39; Si 2.73 -3.78 -11.37; Si 6.33 0.14 -10.53; Ti -4.46 1.20 11.39; Ti 0.31 -4.72 11.39; Si -8.00 0.14 9.40; Si -0.83 5.10 -11.37; Ti 5.09 1.20 11.39; Si -5.61 -0.82 -11.37; Ti 6.37 -1.76 11.39; Si -8.00 0.14 -10.53"}, "run_times": ["relaxations with the learned potential PET-MAD, which propose the guest's sites, 3 runs (96 to 192 atoms): 126 to 423 s each on 16 vCPUs (AMD EPYC).", "r²SCAN relaxation, 15 runs (96 to 192 atoms): 66 to 1,050 s each on 8 vCPUs (AMD EPYC).", "r²SCAN single point, with a search for lower electronic states, in the DFT code, 2 runs (96 atoms): 284 to 298 s each on 8 vCPUs (AMD EPYC).", "PBEsol stresses of the perfect crystal, for its lattice, in the DFT code (6 atoms): 76 s on 16 vCPUs (AMD EPYC).", "PBEsol single point, with a search for lower electronic states, in the DFT code, 2 runs (96 atoms): 162 to 220 s each on 8 vCPUs (AMD EPYC).", "RPBE stresses of the perfect crystal, for its lattice, in the DFT code (6 atoms): 59 s on 16 vCPUs (AMD EPYC).", "RPBE single point, with a search for lower electronic states, in the DFT code, 2 runs (96 atoms): 164 to 169 s each on 8 vCPUs (AMD EPYC, Intel Xeon).", "r²SCAN single point, with a search for lower electronic states, in the DFT code, 3 runs (192 atoms): 32 to 69 s each on one H100.", "r²SCAN single point, with a search for lower electronic states, in the DFT code, 3 runs (192 atoms): 31 to 50 s each on one H200.", "PBEsol single point, with a search for lower electronic states, in the DFT code, 2 runs (192 atoms): 21 to 22 s each on one H100.", "RPBE single point, with a search for lower electronic states, in the DFT code, 4 runs (192 atoms): 19 to 27 s each on one H200.", "PBEsol single point, with a search for lower electronic states, in the DFT code, 3 runs (192 atoms): 24 to 34 s each on one H200.", "RPBE single point, with a search for lower electronic states, in the DFT code (192 atoms): 31 s on one H100."]}